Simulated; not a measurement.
{"formula": "MnFeAl2", "space_group": "Pmm2", "property": "plasma frequency and Fermi velocity", "method": {"name": "r²SCAN", "program": "The DFT code and BoltzTraP2 26.3.1", "known_error": "In our tests on 28 metals, its plasma frequencies missed the measured ones by 13% in the median and were mostly too high, most of all in the magnets Fe and FeSn, at 1.7 and 2.6 times the measured."}, "notes": ["BoltzTraP2 interpolated the bands from 324 irreducible k-points. The sums over the Fermi surface are at 300 K, without spin–orbit coupling. The plasma frequency is Drude's, unscreened. All electrons are taken to have one mean free path λ, which isn't calculated. Correlations that make electrons heavier are left out.", "These are the figures of the magnetic order that is given, and can change much with that order.", "The remaining notes are on the crystal's structure and ground state.", "r²SCAN puts the magnetic metals Cr, Fe and Co too low in energy beside many of their compounds, so one that has been made can seem unstable, most of all where that element is among its competing phases.", "r²SCAN can give a metal moments that are too large, or that the real one lacks, and can choose the wrong order."], "caution": "The crystal's structure or ground state is in some doubt; see the notes after the results.", "values": {"plasma_frequency_eV": 2.84, "rms_fermi_velocity_1e5_m_per_s": 3.01, "resistivity_times_mean_free_path_1e-16_ohm_m2": 19.6, "lowest_plasma_frequency_eV": 2.08, "highest_plasma_frequency_eV": 3.75, "resistivity_times_mean_free_path_along_best_axis_1e-16_ohm_m2": 11.4, "resistivity_times_mean_free_path_along_worst_axis_1e-16_ohm_m2": 34.8}, "structure": {"cell": {"a": 2.724, "b": 4.297, "c": 4.558}, "sites": [["Mn", "1a", 0, 0, 0], ["Fe", "1b", 0, 0.5, 0.3388], ["Al", "1c", 0.5, 0, 0.4896], ["Al", "1d", 0.5, 0.5, 0.8537]], "relaxed_in": "r²SCAN", "starting_structure": "a calculated one from the Alexandria database"}, "ground_state": {"method": "r²SCAN", "program": "dft", "energy_above_hull_meV_per_atom": 33, "magnetic_order": "antiferromagnetic"}, "notes_on_the_results": {"notes": ["The plasma frequency is 3.75 eV along b, 2.43 along c and 2.08 along a, with a root mean square of 2.84. On their own k-mesh, these sums have 0.45 states per eV and atom at the Fermi level.", "The resistivity times λ is 11.4 × 10⁻¹⁶ Ω m² along b, 27.5 along c and 34.8 along a, with a harmonic mean of 19.6.", "The remaining notes are on the crystal's structure and ground state.", "The crystal lies 33 meV per atom above another structure of this formula, one from our own calculations in space group I4/mmm."]}, "run_times": {"this_property": ["r²SCAN single point with band energies, 3 runs (8 atoms, 832 k-points, spin-polarised): from 22 s (bands at 324 k-points) to 44 s (bands at 320 k-points) on 16 vCPUs (Intel Xeon), summing to 89 s.", "BoltzTraP2, band interpolation and Boltzmann transport, 2 runs (8 atoms, 8 bands): 5 s (138 irreducible k-points) and 5 s (324 irreducible k-points) on 4 vCPUs (AMD EPYC).", "Together these used 24 vCPU-minutes."]}}